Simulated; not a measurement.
{"formula": "CaEu2Cu2O6", "space_group": "C2/c", "property": "magnetic moments under pressure", "method": {"name": "r²SCAN, from cells of slightly less and more volume with the shape and atoms relaxed, at 0 K", "program": "dft", "known_error": "In our tests of r²SCAN on three strongly magnetic metals, the net moment's fall with pressure was within 12% of the measured one in two of them, but three times too small in YFe₂, and in 29 crystals whose d ln m/d ln V was 1 or more, another meta-GGA found no magnetic order in half, and typically differed by a factor of two in the rest."}, "notes": ["The remaining notes are on the crystal's structure and ground state.", "r²SCAN can make the volume of a compound of divalent Eu 5% too small. It also binds trivalent Eu too weakly, by about 0.6 eV for each Eu atom beyond its usual error, in our test against measurement. r²SCAN binds monovalent Cu in oxides too weakly against divalent Cu and the metal, by about 0.1 eV for each Cu atom in our test against measurement. So it makes Cu₂O unstable against CuO and Cu, though the real one is stable.", "r²SCAN can give a metal moments that are too large, or that the real one lacks, and can choose the wrong order."], "caution": "The crystal's structure or ground state is in some doubt; see the notes after the results.", "values": {"log_moment_slope_with_log_volume": 0.03, "hydrostatic_bulk_modulus_GPa": 113}, "structure": {"cell": {"a": 15.28, "b": 6.148, "c": 6.131, "beta": 106.25}, "sites": [["Ca", "4e", 0, 0.045, 0.25], ["Eu", "8f", 0.1957, 0.1878, 0.7196], ["Cu", "8f", 0.0825, 0.4078, 0.9987], ["O", "8f", 0.0408, 0.3057, 0.5341], ["O", "8f", 0.1229, 0.1141, 0.0305], ["O", "8f", 0.2026, 0.489, 0.4823]], "relaxed_in": "r²SCAN", "starting_structure": "a measured one from the Crystallography Open Database"}, "ground_state": {"method": "r²SCAN", "program": "dft", "energy_above_hull_meV_per_atom": 42, "magnetic_order": "ferromagnetic", "kind_of_order_is_decided_in_this_method": false}, "notes_on_the_results": {"notes": ["With 2% less and more volume (steps of 0.02 in ln V), and the shape and atoms relaxed, in the same magnetic order, the pressure changes by +2.38 and −2.13 GPa, which is a bulk modulus of 113 GPa. Each 1% of volume changes a by 0.26%, b by 0.23% and c by 0.46%, and the angles too.", "The integral of the spin density's size, which is 1.30 μB per atom, changes by −0.05% when squeezed and by +0.05% when stretched, so d ln m/d ln V is 0.03. The net moment doesn't change.", "The remaining notes are on the crystal's structure and ground state.", "Its Eu has a moment of about 6 μB, which marks it as trivalent, or nearly so. The real trivalent ion has no moment in its ground state, since its orbital moment, which is left out here, cancels its spin. r²SCAN also puts its one empty majority-spin 4f level at or just above the Fermi level, which closes any real gap or makes it far too narrow.", "The magnetic order is undecided, since the lowest states are too close to rank with confidence.", "r²SCAN puts europium's filled 4f states too high, which often closes a gap, and then makes its magnetic order unreliable. In that functional the crystal's electrons nearly fill whole bands, so the real one may well be a semiconductor."]}, "run_times": {"this_property": ["r²SCAN relaxation in a fixed cell, 7 runs (22 atoms, 360 k-points, spin-polarised): from 84 s (2 steps) to 2.7 min (5 steps) on 16 vCPUs (AMD EPYC), summing to 14 min."]}}